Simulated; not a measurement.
{"formula": "Mg4ZnSe5", "space_group": "R3m", "property": "infrared spectrum", "method": {"name": "r²SCAN+rVV10, from the harmonic vibrations at Γ and the Born charges, with the response to a field in r²SCAN", "program": "dft", "known_error": "In our tests of r²SCAN on 200 measured infrared and Raman lines of 41 crystals, half of the frequencies were within 1.6% and nine in ten within 7%, soft ones worst, but no intensity was compared with a measurement."}, "notes": ["By symmetry, the optical modes are 9A1 + 9E, seen in both Raman and infrared spectra.", "Only a few kinds of bond are examined in naming a mode's motion, so it may also stretch others.", "The lines are at their harmonic, transverse frequencies. Stability away from Γ wasn't calculated. Intensities are areas, averaged over directions and for a mole of the formula as it's written. A relative one has the largest as 100. Brackets give the direction of the field that is absorbed. Only the main shares of the kinetic energy are given.", "The remaining notes are on the crystal's structure and ground state.", "The gap in r²SCAN+rVV10 is typically 20 to 30% too narrow, by our tests."], "caution": "Some of these results are doubtful; see the notes after them.", "structure": {"cell": {"a": 4.146, "c": 50.966}, "sites": [["Mg", "3a", 0, 0, 0], ["Mg", "3a", 0, 0, 0.1979], ["Mg", "3a", 0, 0, 0.4011], ["Mg", "3a", 0, 0, 0.5989], ["Zn", "3a", 0, 0, 0.7994], ["Se", "3a", 0, 0, 0.1475], ["Se", "3a", 0, 0, 0.3508], ["Se", "3a", 0, 0, 0.5486], ["Se", "3a", 0, 0, 0.7514], ["Se", "3a", 0, 0, 0.9497]], "relaxed_in": "r²SCAN+rVV10", "starting_structure": "a calculated one from the Alexandria database"}, "values": {"infrared_active_lines": 18, "strongest_line_cm-1": 282, "its_intensity_km_per_mol": 758, "total_intensity_km_per_mol": 2617, "highest_polar_longitudinal_frequency_cm-1": 348, "lines": [{"frequency_cm-1": 33, "symmetry": "E (⊥ c)", "relative_intensity": 0, "raman_active": true, "kinetic_energy": "Se 67%, Zn 19%"}, {"frequency_cm-1": 38, "symmetry": "E (⊥ c)", "relative_intensity": 0, "raman_active": true, "kinetic_energy": "Se 76%, Mg 23%"}, {"frequency_cm-1": 52, "symmetry": "E (⊥ c)", "relative_intensity": 0, "raman_active": true, "kinetic_energy": "Se 73%, Mg 20%"}, {"frequency_cm-1": 55, "symmetry": "E (⊥ c)", "relative_intensity": 0, "raman_active": true, "kinetic_energy": "Se 70%, Mg 19%"}, {"frequency_cm-1": 89, "symmetry": "A1 (∥ c)", "relative_intensity": 0, "raman_active": true, "kinetic_energy": "Se 68%, Zn 22%"}, {"frequency_cm-1": 100, "symmetry": "A1 (∥ c)", "relative_intensity": 0, "raman_active": true, "kinetic_energy": "Se 81%, Mg 19%"}, {"frequency_cm-1": 157, "symmetry": "A1 (∥ c)", "relative_intensity": 0, "raman_active": true, "kinetic_energy": "Se 82%"}, {"frequency_cm-1": 167, "symmetry": "A1 (∥ c)", "relative_intensity": 0, "raman_active": true, "kinetic_energy": "Se 93%"}, {"frequency_cm-1": 178, "symmetry": "E (⊥ c)", "relative_intensity": 34, "raman_active": true, "kinetic_energy": "Zn 51%, Se 49%", "motion": "stretches Zn–Se"}, {"frequency_cm-1": 220, "symmetry": "A1 (∥ c)", "relative_intensity": 21, "raman_active": true, "kinetic_energy": "Zn 51%, Se 46%", "motion": "stretches Zn–Se"}, {"frequency_cm-1": 280, "symmetry": "E (⊥ c)", "relative_intensity": 3, "raman_active": true, "kinetic_energy": "Mg 77%, Se 23%", "motion": "stretches Mg–Se"}, {"frequency_cm-1": 281, "symmetry": "E (⊥ c)", "relative_intensity": 27, "raman_active": true, "kinetic_energy": "Mg 77%, Se 23%", "motion": "stretches Mg–Se"}, {"frequency_cm-1": 282, "symmetry": "E (⊥ c)", "relative_intensity": 100, "raman_active": true, "kinetic_energy": "Mg 77%, Se 23%", "motion": "stretches Mg–Se"}, {"frequency_cm-1": 289, "symmetry": "E (⊥ c)", "relative_intensity": 63, "raman_active": true, "kinetic_energy": "Mg 76%, Se 24%", "motion": "stretches Mg–Se"}, {"frequency_cm-1": 289, "symmetry": "A1 (∥ c)", "relative_intensity": 95, "raman_active": true, "kinetic_energy": "Mg 79%, Se 19%", "motion": "stretches Mg–Se"}, {"frequency_cm-1": 319, "symmetry": "A1 (∥ c)", "relative_intensity": 0, "raman_active": true, "kinetic_energy": "Mg 94%", "motion": "stretches Mg–Se"}, {"frequency_cm-1": 331, "symmetry": "A1 (∥ c)", "relative_intensity": 2, "raman_active": true, "kinetic_energy": "Mg 84%, Se 15%", "motion": "stretches Mg–Se"}, {"frequency_cm-1": 339, "symmetry": "A1 (∥ c)", "relative_intensity": 0, "raman_active": true, "kinetic_energy": "Mg 81%, Se 19%", "motion": "stretches Mg–Se"}]}, "ground_state": {"method": "r²SCAN+rVV10", "program": "dft", "energy_above_hull_meV_per_atom": 30, "magnetic_order": "none"}, "notes_on_the_results": {"notes": ["The second strongest line, at 289 cm⁻¹, is 95% as strong as the strongest, so a small error could make them change places.", "The Born charges, as means over directions and each element's atoms, are 1.90 for Mg, 2.02 for Zn and −1.92 for Se."]}, "run_times": {"this_property": ["r²SCAN+rVV10 finite-difference Γ-point phonons with their ground state (10 atoms, 100 k-points): 72 s on 16 vCPUs (AMD EPYC).", "r²SCAN DFPT permittivity and Born charges with their ground state (10 atoms, 100 k-points, further k-points of its own for the field's response): 2.4 min on 4 vCPUs (Intel Xeon Platinum 8488C).", "Together these used 29 vCPU-minutes."]}}